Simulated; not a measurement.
{"formula": "Cu2TiSe3", "space_group": "C2/m", "property": "point defect", "of": {"defect": "Nb on Ti's site"}, "method": {"name": "DD-RSH-CAM supercell at one k-point, with the atoms held where r²SCAN left them after a search in PBEsol, and corrected for its size", "program": "VASP 6.6.1, with our DFT code for the band gap and the permittivities, our DFT code for the step to the valence-band top, and pydefect 0.10.1 for the correction", "known_error": "Seventeen donors' levels were 0.19 eV from measured ones on average, but the six deeper than 0.1 eV were 0.4 off and the worst 1.7. Any check of this hybrid's levels against measurement, here or in the notes, used r²SCAN's step from the supercell's highest filled level to the valence-band top. None was repeated with the hybrid's own step, which is used here. That step is calculated in our DFT code, and is taken to be the same in VASP."}, "notes": ["Only the nearest neighbours are listed, so longer bonds may be left out.", "The remaining notes are on the crystal's structure and ground state.", "r²SCAN puts Cu's and Ag's filled d levels too high, so such a compound's gap is typically 0.6 to 1.1 eV too narrow, and can close."], "caution": "Some of these results are doubtful; see the notes after them.", "structure": {"cell": {"a": 18.724, "b": 3.758, "c": 6.691, "beta": 95.09}, "sites": [["Cu", "4i", 0.0418, 0, 0.1635], ["Cu", "4i", 0.2898, 0, 0.5626], ["Ti", "4i", 0.3532, 0, 0.9427], ["Se", "4i", 0.0901, 0, 0.8431], ["Se", "4i", 0.2448, 0, 0.2107], ["Se", "4i", 0.4172, 0, 0.6409]], "relaxed_in": "r²SCAN", "starting_structure": "a calculated one, made by putting other elements into a structure from the Materials Project or the Crystallography Open Database and relaxing it with the learned potential PET-OMat"}, "values": {"host_band_gap_eV": 0.94, "stable_charges": [1, 0], "further_charges_may_be_stable": true, "transition_levels": [{"charges": "+1/0", "above_valence_band_eV": 0.39, "below_conduction_band_eV": 0.55}]}, "ground_state": {"method": "r²SCAN", "program": "our DFT code", "energy_above_hull_meV_per_atom": 0, "magnetic_order": "none"}, "notes_on_the_results": {"notes": ["Those differ slightly, which adds to the error of any difference between the runs, and can by itself fail a check.", "Charges from +1 to −1 were calculated, in a supercell of 48 atoms whose images lie 10.1 Å apart. There, at one mean-value k-point, away from Γ, VASP relaxed eleven defect structures with PBEsol, and then, with r²SCAN, the best at each charge that the defect held. A relaxation stops, often at its first step in the second functional, once it is predicted to gain under 4 meV more in the first or 8 meV in the second, and that gain is counted. One that runs out of steps may have up to 50 meV left. The size correction (after Kumagai and Oba) uses a static permittivity of 12 to 31 by axis, from our DFT code's perturbation theory with r²SCAN. That functional gives this crystal a direct gap of only 0.47 eV, so the permittivity is a rough one, from a coarse k-mesh that avoids the points of high symmetry.", "VASP then ran DD-RSH-CAM on three of the defect's structures and on the perfect cell, with the atoms held. Those are the states that were stable in r²SCAN or might become so, with any other spin that lay lowest in PBEsol but that neither of the two could hold, and the hybrid hasn't tested any other charge. The valence-band top is the perfect cell's highest level, moved by DD-RSH-CAM's own step from its k-point to the true top, and the gap of 0.9 eV is DD-RSH-CAM's by our DFT code. The step from the perfect cell's highest filled level to the valence-band top is 0.23 eV, by two DD-RSH-CAM runs in our DFT code on r²SCAN's structures: the perfect supercell at its one k-point, and the crystal's own cell on a k-mesh. Having only one k-point shifts that level, usually downwards through the exact exchange, and counting the step from it cancels that error. DD-RSH-CAM's share of exact exchange falls from 100% at short range to 7% at long range, which is the inverse of the crystal's electronic permittivity, and is half way between at 0.4 Å. Where a band edge is made of d levels whose shell isn't full, DD-RSH-CAM's gap can be far too wide: by 1 to 3 eV in the monoxides from MnO to NiO (Liu et al., 2020, J. Phys.: Condens. Matter 32, 015502). In our tests it is 0.7 eV too wide in TiO₂, whose shell is empty, and in LiCoO₂, whose cobalt has no moment, it is 6.5 eV where HSE06 gives 4.2. In our tests DD-RSH-CAM gives Cu₂O its measured gap, but makes those of CuCl, CuBr and CuI 0.5 to 0.8 eV too wide.", "As the Fermi level rises through the gap, the defect's charge goes from +1 to 0. (+1/0) lies 0.39 eV above the valence-band top and 0.55 eV below the conduction-band bottom. No negative state was found to be stable in the gap (though the crossing (0/−1) lies only 0.25 eV inside the conduction band).", "At a charge of +1, it has 6 Se at 2.49 to 2.84 Å and 3 Cu at 2.74 to 2.85 Å, where Ti had 6 Se at 2.44 to 2.83 Å and 3 Cu at 2.71 to 2.85 Å. At a charge of 0, with one unpaired electron and 74% of the atoms' spin on one Nb, it has 6 Se at 2.51 to 2.84 Å and 3 Cu at 2.73 to 2.87 Å, where Ti had 6 Se at 2.44 to 2.83 Å and 3 Cu at 2.71 to 2.85 Å.", "Where Nb has a partly filled d or f shell, its levels are less sure, since its structures and spins come from semilocal functionals, and a hybrid too can misplace such a shell. At a charge of −1 the extra electrons spread widely from each of the search's usual starting structures that settled in PBEsol, whose conduction band lies too low. So four distorted starting structures were relaxed again at a k-point where that band lies 0.19 eV higher. None gave a settled structure with those electrons localised in the gap. A DX centre isn't ruled out."]}, "run_times": {"this_property": ["Our DFT code, r²SCAN DFPT permittivity and Born charges with their ground state (12 atoms, 160 k-points, 270-point k-mesh for the density and further k-points of its own for the field's response): 9 s on one H100 GPU.", "Our DFT code, RPA@r²SCAN dielectric matrix at one q-point with its ground state (12 atoms, 4 k-points, 978 empty bands, 150 eV screening cutoff): 19 s on 16 vCPUs (AMD EPYC).", "Our DFT code, DD-RSH-CAM single point, 2 runs (12 atoms, 80 k-points): 3.5 to 3.9 min each on 16 vCPUs (AMD EPYC).", "Our DFT code, DD-RSH-CAM's screened stand-in single point with band energies (12 atoms, 80 k-points, bands at 4 k-points): 4.4 min on 16 vCPUs (AMD EPYC).", "Our DFT code, r²SCAN single point (12 atoms, 36 k-points): 9 s on 4 vCPUs (Intel Xeon).", "Our DFT code, HSE06 single point with band energies (12 atoms, 80 k-points, bands at 4 k-points): 4.3 min on 16 vCPUs (AMD EPYC).", "Our DFT code, HSE06 single point (12 atoms, 80 k-points): 3.1 min on 16 vCPUs (AMD EPYC).", "Our DFT code, r²SCAN single point with band energies (12 atoms, 135 k-points, bands at 4 k-points): 23 s on 4 vCPUs (Intel Xeon).", "Our DFT code, r²SCAN DFPT permittivity and Born charges with their ground state (12 atoms, 36 k-points): 3.6 min on 16 vCPUs (AMD EPYC).", "Our DFT code, r²SCAN DFPT Γ-point phonons with their ground state (12 atoms, 36 k-points): 16 min on 16 vCPUs (AMD EPYC).", "pydefect, finite-size charge corrections, 13 runs: 2 to 3 s each on 4 vCPUs (AMD EPYC), summing to 37 s.", "Our DFT code, DD-RSH-CAM single point of the perfect supercell for the step to the valence-band top (48 atoms, 1 k-point): 42 s on 16 vCPUs (Intel Xeon).", "Our DFT code, DD-RSH-CAM single point with band edges for the step to the valence-band top (12 atoms, 84 k-points): 66 s on 16 vCPUs (Intel Xeon).", "Its runs, timed or not, include those on the perfect crystal, and the semilocal search for the defect's structures."]}}